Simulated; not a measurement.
{"formula": "Cs3Li2CeCl9", "space_group": "P-3m1", "property": "band gap", "method": {"name": "HSE06, without phonons or spin–orbit coupling, but for the values that name the coupling", "program": "dft", "known_error": "In our three tests on gaps that end in an empty f level, HSE06 without spin–orbit coupling lay 0 to 1.1 eV above the measured optical gap."}, "values": {"band_gap_eV": 2.27, "gap_type": "direct", "valence_top_at": "A", "conduction_bottom_at": "A", "least_direct_gap_eV": 2.27, "band_gap_with_spin_orbit_eV": 2.18}, "structure": {"cell": {"a": 7.344, "c": 9.141}, "sites": [["Cs", "1a", 0, 0, 0], ["Cs", "2d", "1/3", "2/3", 0.3069], ["Li", "2d", "1/3", "2/3", 0.8927], ["Ce", "1b", 0, 0, 0.5], ["Cl", "3e", 0.5, 0, 0], ["Cl", "6i", 0.1687, 0.8313, 0.6638]], "relaxed_in": "r²SCAN+rVV10", "starting_structure": "a calculated one from the Alexandria database"}, "ground_state": {"method": "r²SCAN+rVV10", "program": "dft", "energy_above_hull_meV_per_atom": 11, "band_gap_eV": 0.94, "magnetic_order": "none"}, "notes_on_the_results": {"notes": ["The gap with spin–orbit coupling is HSE06's, less the 0.09 eV that the coupling takes from the gap in r²SCAN on this structure."]}, "run_times": {"this_property": ["HSE06 single point with band energies (15 atoms, 36 k-points, bands at 3 k-points): 2.2 min on 16 vCPUs (Intel Xeon).", "r²SCAN single point, 2 runs (15 atoms): 9 s (18 k-points) and 14 s (100 k-points) on 4 vCPUs (Intel Xeon).", "r²SCAN single point with band energies (15 atoms, 72 k-points, bands at 38 k-points): 10 s on 16 vCPUs (Intel Xeon).", "r²SCAN single point with band energies (15 atoms, 72 k-points, bands at 8 k-points): 16 s on 4 vCPUs (Intel Xeon).", "r²SCAN+SOC single point with band energies (15 atoms, 36 k-points, with a search for the band edges over many further k-points): 15 s on 16 vCPUs (Intel Xeon).", "Together these used 45 vCPU-minutes.", "Of these, the runs added for a study of the band edges with spin–orbit coupling (methods run: r²SCAN, r²SCAN+SOC) used 9.3 vCPU-minutes.", "A calculation may also rest on runs that weren't added for it."]}}